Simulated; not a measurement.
{"formula": "CsTl2MgCl5", "space_group": "Immm", "property": "Bader charges", "method": {"name": "r²SCAN+rVV10, with Bader's analysis of the density", "program": "our DFT code", "known_error": "In our tests on over 100 crystals, our DFT code's and VASP's mean charges of an element differed by 0.01 e in the median, and by about 0.3 e at most, in perchlorates, where our DFT code's match a calculation with all the electrons."}, "notes": ["A Bader charge is not an oxidation state: in a salt it's usually smaller, and in an alloy it also counts how the atoms share the space.", "Our own script averages the atoms' charges, and gives any maximum of the density on a bond between two like atoms of a non-metal or metalloid to those atoms.", "The values leave out spin–orbit coupling.", "The remaining notes are on the crystal's structure and ground state.", "Without spin–orbit coupling, the gap in r²SCAN+rVV10 of a halide of Tl or Pb is typically about 10% too narrow.", "With spin–orbit coupling a gap in r²SCAN+rVV10 is usually too narrow, so it needn't be nearer the real one than the gap without."], "structure": {"cell": {"a": 4.895, "b": 7.404, "c": 14.92}, "sites": [["Cs", "2a", 0, 0, 0], ["Tl", "4j", 0.5, 0, 0.291], ["Mg", "2c", 0.5, 0.5, 0], ["Cl", "2d", 0.5, 0, 0.5], ["Cl", "8l", 0, 0.2363, 0.3787]], "relaxed_in": "r²SCAN+rVV10", "starting_structure": "a calculated one from the Alexandria database"}, "values": {"mean_charges_e": {"Cs": 0.88, "Tl": 0.75, "Mg": 1.74, "Cl": -0.82}, "mean_basin_volumes_Å3": {"Cs": 37.6, "Tl": 32.2, "Mg": 5.4, "Cl": 31.2}}, "ground_state": {"method": "r²SCAN+rVV10", "program": "our DFT code", "energy_above_hull_meV_per_atom": 32, "magnetic_order": "none"}, "notes_on_the_results": {"notes": ["The basins leave out 2% of the cell, where the density is under 0.001 electrons per bohr³."]}, "run_times": {"this_property": ["Our DFT code, r²SCAN+rVV10 single point with Bader charges (9 atoms, 135 k-points): 26 s on 4 vCPUs (Intel Xeon)."]}}